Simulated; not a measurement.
{"material": "CuZn(110) on Si-ended V₃Si(111) (A15 structure)", "family": "metal films on silicides and a germanide", "design": {"metal": "CuZn(110)", "substrate": "V3Si(111):Si"}, "interface": "CuZn(110) on Si-ended V₃Si(111) (A15 structure)", "metal_structure": "caesium chloride", "model": "A clean film on a clean face, at 0 K. It is strained to a common cell with at least six of its atoms to a layer, and never to a smaller one or a multiple of that, even where the two lattices match, so it usually meets the face at many different sites. The work of adhesion is the work to part them, or twice the metal's surface energy if that is less. The contact angle follows from it by the Young–Dupré equation.", "method": "r²SCAN+rVV10 with PAW at 450 eV, in the DFT code. The learned potential PET-MAD searched for the face's reconstruction and the film's placing, and DFT relaxed the lowest that it found, with the ceramic's lower half held and the film's outer layers rigid. There is no dipole correction. Each material's crystal and surface energy, and an insulator's band edges, were calculated once beforehand, and aren't among this design's timed runs.", "check_against_measurements": {"summary": "No measurement of wetting was found for these crystals, so the values are unchecked. On insulating oxides and halides, the same method's changes were 0.73 J/m² off, against 0.84 for predicting none.", "properties": {}}, "known_limit": "The work to part is the strained film's, while the metal's surface energy is the unstrained one. The contact angle, the cap on the work of adhesion and any interface energy therefore mix the two, and may be biased where the strain changes the film's area by over 5%, as it does in this cell. The size of that bias wasn't calculated.", "warnings": ["This face's ending names its highest atoms, or an ionic crystal's highest cation, which needn't make up its whole outer plane.", "To fit the cell, the film is strained by over 7% in one direction, far more than a thick film would hold. The work to part is that strained film's, while the metal's surface energy, which sets the contact angle and caps the work of adhesion, is the unstrained one.", "The film is perfectly ordered, and none of its elements is let gather at a face. Its contact angle is only formal."], "caution": "Some of these results are doubtful; see the notes after them.", "work_of_adhesion_J_per_m2": 3.23, "work_to_part_J_per_m2": 3.29, "work_to_part_before_sides_relax_J_per_m2": 4.01, "work_to_part_by_PET_MAD_J_per_m2": 2.86, "given_back_as_sides_relax_J_per_m2": {"film": 0.58, "ceramic": 0.14}, "contact_angle_degrees": 0, "metal_surface_energy_J_per_m2": 1.61, "ceramic_surface_energy_mean_of_both_faces_J_per_m2": 2.97, "first_layer_above_highest_ceramic_atom_angstrom": 1.47, "first_layer_to_nearest_ceramic_atom": {"Cu–V": {"least_angstrom": 2.44, "mean_angstrom": 2.63, "film_atoms": 10, "film_atoms_near_the_least": 8, "near_means_within_angstrom": 0.35}, "Cu–Si": {"least_angstrom": 2.32, "mean_angstrom": 2.61, "film_atoms": 10, "film_atoms_near_the_least": 9, "near_means_within_angstrom": 0.35}, "Zn–V": {"least_angstrom": 2.46, "mean_angstrom": 2.71, "film_atoms": 10, "film_atoms_near_the_least": 8, "near_means_within_angstrom": 0.35}, "Zn–Si": {"least_angstrom": 2.48, "mean_angstrom": 3.03, "film_atoms": 10, "film_atoms_near_the_least": 5, "near_means_within_angstrom": 0.35}}, "in_the_top_angstrom_of_a_cell_of_the_bare_face": "1 Si and 3 V", "area_angstrom2": 113.2, "film_principal_strains": [0.033, -0.0823], "angle_as_laid_between_film_shortest_in_plane_bond_and_face_shortest_repeat_degrees": 21.8, "k_mesh": [4, 2, 1], "crystals": ["V₃Si is indexed in Pm-3n, with a = 4.668 Å, as DFT relaxed it. It started from the Crystallography Open Database's entry 2300555, which PET-MAD relaxed first.", "CuZn is indexed in Pm-3m, with a = 2.906 Å, as DFT relaxed it. It started from the Crystallography Open Database's entry 9008814, which PET-MAD relaxed first."], "structure_relaxed_by_PET_MAD": {"cell_angstrom": [[6.602, 0.0, 0.0], [-3.301, 17.153, 0.0], [0.0, 0.0, 29.067]], "elements": ["V", "V", "V", "V", "V", "V", "V", "V", "V", "Si", "Si", "Si", "V", "V", "V", "V", "V", "V", "V", "V", "V", "Si", "Si", "Si", "V", "V", "V", "V", "V", "V", "V", "V", "V", "Si", "Si", "Si", "V", "V", "V", "V", "V", "V", "V", "V", "V", "Si", "Si", "Si", "V", "V", "V", "V", "V", "V", "V", "V", "V", "Si", "Si", "Si", "V", "V", "V", "V", "V", "V", "V", "V", "V", "Si", "Si", "Si", "V", "V", "V", "V", "V", "V", "V", "V", "V", "Si", "Si", "Si", "V", "V", "V", "V", "V", "V", "V", "V", "V", "Si", "Si", "Si", "Zn", "Zn", "Zn", "Zn", "Zn", "Zn", "Zn", "Zn", "Zn", "Zn", "Cu", "Cu", "Cu", "Cu", "Cu", "Cu", "Cu", "Cu", "Cu", "Cu", "Zn", "Zn", "Zn", "Zn", "Zn", "Zn", "Zn", "Zn", "Zn", "Zn", "Cu", "Cu", "Cu", "Cu", "Cu", "Cu", "Cu", "Cu", "Cu", "Cu", "Zn", "Zn", "Zn", "Zn", "Zn", "Zn", "Zn", "Zn", "Zn", "Zn", "Cu", "Cu", "Cu", "Cu", "Cu", "Cu", "Cu", "Cu", "Cu", "Cu", "Zn", "Zn", "Zn", "Zn", "Zn", "Zn", "Zn", "Zn", "Zn", "Zn", "Cu", "Cu", "Cu", "Cu", "Cu", "Cu", "Cu", "Cu", "Cu", "Cu"], "positions_angstrom": [[-2.715, 14.728, 5.5], [3.887, 3.292, 5.5], [0.586, 9.01, 5.5], [1.809, 13.157, 5.5], [1.809, 1.722, 5.5], [5.11, 7.439, 5.5], [4.211, 12.144, 5.5], [4.211, 0.709, 5.5], [0.91, 6.427, 5.5], [0.001, 11.436, 6.13], [0.001, 0.001, 6.13], [3.302, 5.719, 6.13], [-0.932, 13.856, 6.718], [5.67, 2.421, 6.718], [2.369, 8.139, 6.718], [1.672, 15.136, 6.717], [1.672, 3.701, 6.717], [-1.63, 9.419, 6.717], [-0.738, 16.75, 6.718], [-0.738, 5.315, 6.718], [2.562, 11.033, 6.718], [3.301, 13.342, 7.518], [3.301, 1.906, 7.518], [0.0, 7.624, 7.518], [0.837, 12.899, 8.037], [0.837, 1.464, 8.037], [4.138, 7.182, 8.037], [-1.686, 11.428, 8.036], [1.616, 17.146, 8.036], [1.616, 5.711, 8.036], [-2.452, 15.698, 8.037], [4.15, 4.262, 8.037], [0.849, 9.98, 8.037], [0.0, 15.247, 8.747], [0.0, 3.812, 8.747], [3.301, 9.53, 8.747], [2.456, 11.882, 9.412], [2.456, 0.447, 9.412], [-0.845, 6.164, 9.412], [-1.615, 13.339, 9.413], [4.987, 1.904, 9.413], [1.686, 7.621, 9.413], [2.46, 14.802, 9.413], [2.46, 3.367, 9.413], [-0.841, 9.084, 9.413], [-0.0, 11.435, 10.086], [0.0, 0.0, 10.086], [3.301, 5.718, 10.086], [0.821, 16.673, 10.767], [0.827, 5.254, 10.756], [4.133, 10.967, 10.759], [-1.657, 15.241, 10.76], [4.938, 3.808, 10.755], [1.654, 9.528, 10.754], [0.838, 13.809, 10.754], [0.822, 2.373, 10.754], [4.138, 8.104, 10.762], [3.312, 13.339, 11.438], [3.286, 1.891, 11.432], [0.003, 7.635, 11.44], [2.461, 15.689, 12.114], [2.475, 4.265, 12.113], [-0.822, 10.003, 12.111], [1.685, 11.442, 12.087], [1.647, -0.023, 12.119], [4.979, 5.747, 12.114], [-0.835, 12.864, 12.098], [5.736, 1.426, 12.118], [2.479, 7.178, 12.115], [-0.017, 15.212, 12.788], [-0.005, 3.819, 12.767], [3.328, 9.55, 12.799], [-2.414, 14.732, 13.474], [4.167, 3.292, 13.449], [0.907, 9.072, 13.435], [1.677, 13.372, 13.474], [1.604, 1.919, 13.458], [4.977, 7.729, 13.5], [4.097, 11.881, 13.484], [4.03, 0.395, 13.446], [0.792, 6.186, 13.464], [0.044, 11.464, 14.01], [3.261, 17.133, 14.074], [3.328, 5.743, 14.04], [-0.694, 13.738, 14.843], [5.798, 2.377, 14.727], [2.567, 8.156, 14.786], [1.628, 15.232, 14.706], [1.644, 3.771, 14.742], [-1.616, 9.762, 14.833], [-0.931, 16.398, 14.908], [-0.809, 5.274, 14.743], [2.413, 10.858, 14.839], [3.38, 13.39, 15.387], [3.222, 1.77, 15.365], [0.062, 7.814, 15.396], [5.544, 17.082, 17.564], [4.851, 23.043, 16.012], [1.822, 19.168, 17.38], [3.989, 32.349, 17.133], [4.639, 27.628, 17.317], [2.883, 23.446, 17.57], [7.391, 21.177, 16.018], [2.417, 28.759, 17.092], [6.851, 26.605, 16.974], [6.728, 32.991, 16.64], [8.125, 17.31, 15.97], [7.737, 24.363, 16.088], [5.653, 20.176, 17.363], [4.253, 18.457, 16.082], [6.635, 29.141, 17.24], [4.996, 25.008, 17.414], [3.313, 21.016, 16.779], [4.493, 29.98, 16.197], [2.627, 26.204, 17.382], [1.666, 31.182, 17.276], [6.399, 18.655, 19.383], [6.656, 22.79, 17.682], [3.99, 21.373, 19.119], [8.95, 17.208, 19.258], [5.553, 29.028, 19.446], [3.349, 25.234, 19.481], [8.397, 22.47, 19.532], [3.435, 30.641, 19.144], [1.137, 27.308, 19.326], [1.194, 32.578, 19.372], [6.799, 16.119, 19.457], [6.308, 21.171, 19.508], [4.028, 18.893, 18.637], [5.591, 31.694, 19.271], [5.539, 26.306, 19.444], [5.373, 23.613, 19.509], [8.595, 19.886, 19.599], [3.401, 27.962, 19.46], [0.926, 24.819, 18.839], [1.181, 29.898, 19.417], [5.316, 17.026, 21.512], [4.986, 22.172, 21.512], [3.005, 18.742, 21.512], [4.326, 32.464, 21.512], [4.656, 27.318, 21.512], [2.675, 23.888, 21.512], [7.297, 20.457, 21.512], [2.345, 29.033, 21.512], [6.967, 25.603, 21.512], [6.637, 30.749, 21.512], [7.462, 17.884, 21.512], [7.132, 23.03, 21.512], [5.151, 19.599, 21.512], [3.17, 16.169, 21.512], [6.802, 28.176, 21.512], [4.821, 24.745, 21.512], [2.84, 21.315, 21.512], [4.491, 29.891, 21.512], [2.51, 26.46, 21.512], [2.18, 31.606, 21.512], [6.306, 18.742, 23.567], [5.976, 23.888, 23.567], [3.996, 20.457, 23.567], [8.617, 17.026, 23.567], [5.646, 29.033, 23.567], [3.666, 25.603, 23.567], [8.287, 22.172, 23.567], [3.336, 30.749, 23.567], [1.355, 27.318, 23.567], [1.025, 32.464, 23.567], [6.472, 16.169, 23.567], [6.142, 21.315, 23.567], [4.161, 17.884, 23.567], [5.481, 31.606, 23.567], [5.811, 26.46, 23.567], [3.831, 23.03, 23.567], [8.452, 19.599, 23.567], [3.501, 28.176, 23.567], [1.52, 24.745, 23.567], [1.19, 29.891, 23.567]]}, "structure_relaxed_by_DFT": {"cell_angstrom": [[6.602, 0.0, 0.0], [-3.301, 17.153, 0.0], [0.0, 0.0, 29.067]], "elements": ["V", "V", "V", "V", "V", "V", "V", "V", "V", "Si", "Si", "Si", "V", "V", "V", "V", "V", "V", "V", "V", "V", "Si", "Si", "Si", "V", "V", "V", "V", "V", "V", "V", "V", "V", "Si", "Si", "Si", "V", "V", "V", "V", "V", "V", "V", "V", "V", "Si", "Si", "Si", "V", "V", "V", "V", "V", "V", "V", "V", "V", "Si", "Si", "Si", "V", "V", "V", "V", "V", "V", "V", "V", "V", "Si", "Si", "Si", "V", "V", "V", "V", "V", "V", "V", "V", "V", "Si", "Si", "Si", "V", "V", "V", "V", "V", "V", "V", "V", "V", "Si", "Si", "Si", "Zn", "Zn", "Zn", "Zn", "Zn", "Zn", "Zn", "Zn", "Zn", "Zn", "Cu", "Cu", "Cu", "Cu", "Cu", "Cu", "Cu", "Cu", "Cu", "Cu", "Zn", "Zn", "Zn", "Zn", "Zn", "Zn", "Zn", "Zn", "Zn", "Zn", "Cu", "Cu", "Cu", "Cu", "Cu", "Cu", "Cu", "Cu", "Cu", "Cu", "Zn", "Zn", "Zn", "Zn", "Zn", "Zn", "Zn", "Zn", "Zn", "Zn", "Cu", "Cu", "Cu", "Cu", "Cu", "Cu", "Cu", "Cu", "Cu", "Cu", "Zn", "Zn", "Zn", "Zn", "Zn", "Zn", "Zn", "Zn", "Zn", "Zn", "Cu", "Cu", "Cu", "Cu", "Cu", "Cu", "Cu", "Cu", "Cu", "Cu"], "positions_angstrom": [[-2.715, 14.728, 5.5], [3.887, 3.292, 5.5], [0.586, 9.01, 5.5], [1.809, 13.157, 5.5], [1.809, 1.722, 5.5], [5.11, 7.439, 5.5], [4.211, 12.144, 5.5], [4.211, 0.709, 5.5], [0.91, 6.427, 5.5], [0.001, 11.436, 6.13], [0.001, 0.001, 6.13], [3.302, 5.719, 6.13], [-0.932, 13.856, 6.718], [5.67, 2.421, 6.718], [2.369, 8.139, 6.718], [1.672, 15.136, 6.717], [1.672, 3.701, 6.717], [-1.63, 9.419, 6.717], [-0.738, 16.75, 6.718], [-0.738, 5.315, 6.718], [2.562, 11.033, 6.718], [3.301, 13.342, 7.518], [3.301, 1.906, 7.518], [0.0, 7.624, 7.518], [0.837, 12.899, 8.037], [0.837, 1.464, 8.037], [4.138, 7.182, 8.037], [-1.686, 11.428, 8.036], [1.616, 17.146, 8.036], [1.616, 5.711, 8.036], [-2.452, 15.698, 8.037], [4.15, 4.262, 8.037], [0.849, 9.98, 8.037], [0.0, 15.247, 8.747], [0.0, 3.812, 8.747], [3.301, 9.53, 8.747], [2.456, 11.882, 9.412], [2.456, 0.447, 9.412], [-0.845, 6.164, 9.412], [-1.615, 13.339, 9.413], [4.987, 1.904, 9.413], [1.686, 7.621, 9.413], [2.46, 14.802, 9.413], [2.46, 3.367, 9.413], [-0.841, 9.084, 9.413], [0.0, 11.435, 10.086], [0.0, 0.0, 10.086], [3.301, 5.718, 10.086], [0.839, 16.688, 10.766], [0.839, 5.261, 10.756], [4.151, 10.987, 10.765], [-1.674, 15.252, 10.767], [4.918, 3.812, 10.751], [1.626, 9.534, 10.757], [0.841, 13.782, 10.76], [0.824, 2.352, 10.752], [4.142, 8.076, 10.762], [3.318, 13.345, 11.426], [3.289, 1.891, 11.414], [-0.0, 7.625, 11.421], [2.44, 15.685, 12.113], [2.46, 4.258, 12.096], [-0.833, 9.989, 12.094], [1.699, 11.444, 12.09], [1.66, -0.025, 12.108], [4.984, 5.732, 12.102], [-0.838, 12.878, 12.097], [5.746, 1.44, 12.115], [2.48, 7.19, 12.096], [-0.012, 15.214, 12.747], [-0.011, 3.821, 12.737], [3.322, 9.546, 12.751], [-2.407, 14.755, 13.481], [4.146, 3.327, 13.435], [0.894, 9.072, 13.413], [1.661, 13.347, 13.467], [1.589, 1.901, 13.443], [4.945, 7.707, 13.481], [4.103, 11.862, 13.491], [4.046, 0.393, 13.439], [0.826, 6.17, 13.452], [0.039, 11.449, 13.995], [3.259, 17.128, 14.057], [3.318, 5.741, 14.012], [-0.671, 13.769, 14.818], [5.788, 2.381, 14.708], [2.543, 8.174, 14.76], [1.624, 15.219, 14.685], [1.632, 3.752, 14.72], [-1.633, 9.73, 14.782], [-0.904, 16.421, 14.869], [-0.815, 5.258, 14.736], [2.434, 10.858, 14.817], [3.381, 13.412, 15.38], [3.234, 1.783, 15.353], [0.056, 7.772, 15.366], [5.666, 17.126, 17.486], [4.851, 23.006, 16.013], [1.801, 19.159, 17.352], [4.037, 32.332, 17.139], [4.658, 27.623, 17.299], [2.876, 23.445, 17.522], [7.387, 21.174, 16.003], [2.443, 28.751, 16.996], [6.854, 26.607, 16.948], [6.772, 33.029, 16.618], [8.094, 17.286, 15.968], [7.722, 24.382, 16.064], [5.634, 20.214, 17.324], [4.236, 18.472, 16.065], [6.671, 29.147, 17.218], [5.009, 25.006, 17.368], [3.297, 21.001, 16.778], [4.512, 29.988, 16.209], [2.628, 26.206, 17.326], [1.724, 31.176, 17.24], [6.397, 18.675, 19.354], [6.681, 22.792, 17.636], [4.004, 21.416, 19.094], [8.968, 17.215, 19.216], [5.552, 29.054, 19.394], [3.366, 25.241, 19.428], [8.396, 22.49, 19.492], [3.447, 30.648, 19.131], [1.129, 27.36, 19.255], [1.182, 32.632, 19.295], [6.795, 16.135, 19.43], [6.32, 21.179, 19.464], [4.035, 18.91, 18.595], [5.594, 31.72, 19.258], [5.556, 26.316, 19.402], [5.437, 23.635, 19.477], [8.61, 19.908, 19.553], [3.404, 27.959, 19.42], [0.94, 24.844, 18.787], [1.174, 29.95, 19.381], [5.309, 17.024, 21.465], [4.979, 22.17, 21.465], [2.998, 18.739, 21.465], [4.319, 32.461, 21.465], [4.649, 27.315, 21.465], [2.668, 23.885, 21.465], [7.29, 20.454, 21.465], [2.338, 29.031, 21.465], [6.96, 25.6, 21.465], [6.63, 30.746, 21.465], [7.455, 17.881, 21.465], [7.125, 23.027, 21.465], [5.144, 19.596, 21.465], [3.164, 16.166, 21.465], [6.795, 28.173, 21.465], [4.814, 24.742, 21.465], [2.834, 21.312, 21.465], [4.484, 29.888, 21.465], [2.503, 26.458, 21.465], [2.173, 31.604, 21.465], [6.3, 18.739, 23.52], [5.969, 23.885, 23.52], [3.989, 20.454, 23.52], [8.61, 17.024, 23.52], [5.639, 29.031, 23.52], [3.659, 25.6, 23.52], [8.28, 22.17, 23.52], [3.329, 30.746, 23.52], [1.348, 27.315, 23.52], [1.018, 32.461, 23.52], [6.465, 16.166, 23.52], [6.135, 21.312, 23.52], [4.154, 17.881, 23.52], [5.474, 31.604, 23.52], [5.804, 26.458, 23.52], [3.824, 23.027, 23.52], [8.445, 19.596, 23.52], [3.494, 28.173, 23.52], [1.513, 24.742, 23.52], [1.183, 29.888, 23.52]]}, "work_of_adhesion_is_capped": "The calculated work to part is larger than the metal's own work of cohesion, so the work of adhesion is the latter. The work to part is the interface's, and a margin of under about 0.1 J/m² doesn't settle which would break first.", "notes_on_the_results": {"warnings": ["The first layer's atoms have moved sideways against one another by 0.9 Å in rms, so that layer has turned or rearranged under the rest of the film, and the results are for that structure. In PET-MAD this placing takes 2.86 J/m² to part, against a median of 2.80 for all 16.", "The first layer has been pulled out of shape. For 1 of its 10 Cu, the nearest atom of the film's other layers is 3.36 Å away, against 2.51 Å as it was laid. Parting the film just behind that layer wasn't calculated.", "In every placing that PET-MAD tried, some atom left its layer, so this interface is not abrupt."]}, "run_times": ["search of a film's placings with PET-MAD (176 atoms): 325 s on 16 vCPUs (AMD EPYC).", "r²SCAN+rVV10 relaxation of a slab, 6 runs (80 to 176 atoms): 43 to 2,370 s each on 16 vCPUs (AMD EPYC, Intel Xeon)."]}